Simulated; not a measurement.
{"formula": "CaZn2(OH)6·2H2O", "space_group": "P2_1/c", "property": "band gap under pressure", "method": {"name": "r²SCAN, from cells of slightly less and more volume with the shape and atoms relaxed, at 0 K", "program": "dft", "known_error": "In our tests of r²SCAN on nine mostly stiff crystals without moments, the gap's dE/d ln V was on average 1.0 eV from the measured one and its dE/dP 7 meV per GPa, though a soft crystal's error per GPa can be many times that."}, "notes": ["The remaining notes are on the crystal's structure and ground state.", "The gap in r²SCAN is typically 20 to 30% too narrow, by our tests."], "caution": "The crystal's structure or ground state is in some doubt; see the notes after the results.", "structure": {"cell": {"a": 6.357, "b": 10.862, "c": 5.749, "beta": 103.16}, "sites": [["Ca", "2a", 0, 0, 0], ["Zn", "4e", 0.4646, 0.1673, 0.8384], ["O", "4e", 0.0356, 0.6568, 0.2262], ["O", "4e", 0.1589, 0.1288, 0.7637], ["O", "4e", 0.3446, 0.542, 0.7463], ["O", "4e", 0.4649, 0.6786, 0.3066], ["H", "4e", 0.0331, 0.2398, 0.2732], ["H", "4e", 0.101, 0.1218, 0.5921], ["H", "4e", 0.1927, 0.6697, 0.2417], ["H", "4e", 0.3344, 0.5547, 0.9093], ["H", "4e", 0.4646, 0.1034, 0.2353]], "relaxed_in": "r²SCAN", "starting_structure": "a calculated one from the Materials Project"}, "values": {"gap_slope_with_pressure_meV_per_GPa": 59.7, "gap_slope_with_log_volume_eV": -2.0, "least_direct_gap_slope_with_log_volume_eV": -2.0, "hydrostatic_bulk_modulus_GPa": 33.5}, "ground_state": {"method": "r²SCAN", "program": "dft", "energy_above_hull_meV_per_atom": 0, "band_gap_eV": 4.09, "magnetic_order": "none"}, "notes_on_the_results": {"notes": ["With 2% less and more volume (steps of 0.02 in ln V), and the shape and atoms relaxed, the pressure changes by +0.69 and −0.65 GPa, which is a bulk modulus of 33.5 GPa. Each 1% of volume changes a by 0.15%, b by 0.30% and c by 0.60%, and the angles too.", "The r²SCAN gap changes by +41 meV when squeezed and by −39 meV when stretched, so dE/d ln V is −2.00 eV and dE/dP is 59.7 meV per GPa.", "The gap stays direct, so the least direct gap has nearly the same slope.", "The remaining notes are on the crystal's structure and ground state.", "Learned potentials relaxed some other structures of this formula and put them higher, and DFT didn't calculate them, so one may still be lower."]}, "run_times": {"this_property": ["r²SCAN relaxation in a fixed cell, 9 runs (42 atoms, 100 k-points): from 20 s (2 steps) to 51 s (6 steps) on 16 vCPUs (AMD EPYC), summing to 4.6 min.", "r²SCAN single point with band energies, 3 runs (42 atoms, 36 k-points, bands at 36 k-points): 11 to 13 s each on 16 vCPUs (AMD EPYC), summing to 36 s.", "Together these used 83 vCPU-minutes."]}}